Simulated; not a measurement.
{"formula": "KCeAlS4", "space_group": "P2_1/m", "property": "spin–orbit splittings at the band edges", "method": {"name": "r²SCAN with spin–orbit coupling", "program": "dft", "known_error": "In our tests on 11 semiconductors with no atom heavier than tellurium, r²SCAN's split-off energies were typically 5% under the measured ones (in Carrier and Wei, arXiv:cond-mat/0403409), while its gaps are usually too narrow, and its spin splittings have had only one test against measurement (Sakano et al., arXiv:1205.3005)."}, "notes": ["The bands, and so the gap, were made self-consistent with spin–orbit coupling, with no atom moved.", "The crystal has an inversion, which with time reversal keeps every level twofold, so no band's spins are split.", "The remaining notes are on the crystal's structure and ground state.", "r²SCAN leaves the 4f electron of trivalent Ce at the Fermi level, which can make an insulator a metal. A partly filled 4f shell has several states in r²SCAN, and a calculation can end in one that is up to 0.1 eV per atom above the lowest."], "caution": "The crystal's structure or ground state is in some doubt; see the notes after the results.", "structure": {"cell": {"a": 6.526, "b": 6.502, "c": 8.599, "beta": 108.26}, "sites": [["K", "2e", 0.2389, 0.25, 0.4409], ["Ce", "2e", 0.267, 0.25, 0.9439], ["Al", "2e", 0.7268, 0.25, 0.8229], ["S", "2e", 0.9292, 0.25, 0.6604], ["S", "2e", 0.9417, 0.25, 0.0817], ["S", "4f", 0.4897, 0.5079, 0.7884]], "relaxed_in": "r²SCAN+rVV10", "starting_structure": "a calculated one from the Alexandria database"}, "values": {"r²SCAN_gap_without_the_coupling_eV": 0.54, "r²SCAN_gap_with_the_coupling_eV": 0.45, "valence_top_at": "Γ", "conduction_bottom_at": "Γ", "valence_spin_splitting_meV": 0, "valence_spin_splitting_coefficient_α_eV_Å": 0, "conduction_spin_splitting_meV": 0, "conduction_spin_splitting_coefficient_α_eV_Å": 0}, "ground_state": {"method": "r²SCAN+rVV10", "program": "dft", "energy_above_hull_meV_per_atom": 78, "magnetic_order": "none"}, "notes_on_the_results": {"notes": ["Without the coupling, neither edge is a threefold level that lies clear of the other bands, so no split-off energy is given.", "The remaining notes are on the crystal's structure and ground state.", "At its size, the gap in r²SCAN+rVV10 is typically 20 to 40% too narrow, by our tests, and can be under half the real one.", "Its Ce comes out tetravalent, with no moment, which is doubtful in a compound without N, O, F or Cl: in our tests Ce was trivalent in all 30 such compounds that had a gap and a measured structure, though most of their formulas ask for that. So the real crystal, if it exists, may have moments on Ce, and then a narrower gap or none, whatever the method's usual error."]}, "run_times": {"this_property": ["r²SCAN single point (14 atoms, 30 k-points): 24 s on 4 vCPUs (Intel Xeon).", "r²SCAN single point (14 atoms, 120 k-points): 12 s on 16 vCPUs (Intel Xeon).", "r²SCAN single point with band energies, 2 runs (14 atoms, 72 k-points): 12 s (bands at 25 k-points) and 13 s (bands at 128 k-points) on 16 vCPUs (Intel Xeon).", "r²SCAN+SOC single point with band energies (14 atoms, 48 k-points, with a search for the band edges over many further k-points): 21 s on 16 vCPUs (Intel Xeon).", "Together these used 17 vCPU-minutes."]}}